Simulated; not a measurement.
{"formula": "Y4TaN5", "space_group": "I4", "property": "plasma frequency and Fermi velocity", "method": {"name": "r²SCAN", "program": "The DFT code and BoltzTraP2 26.3.1", "known_error": "In our tests on 28 metals, its plasma frequencies missed the measured ones by 13% in the median and were mostly too high, most of all in the magnets Fe and FeSn, at 1.7 and 2.6 times the measured."}, "notes": ["BoltzTraP2 interpolated the bands from 282 irreducible k-points. The sums over the Fermi surface are at 300 K, without spin–orbit coupling. The plasma frequency is Drude's, unscreened. All electrons are taken to have one mean free path λ, which isn't calculated. Correlations that make electrons heavier are left out."], "values": {"plasma_frequency_eV": 4.65, "rms_fermi_velocity_1e5_m_per_s": 7.18, "resistivity_times_mean_free_path_1e-16_ohm_m2": 16.5, "lowest_plasma_frequency_eV": 4.45, "highest_plasma_frequency_eV": 5.03, "resistivity_times_mean_free_path_along_best_axis_1e-16_ohm_m2": 14.3, "resistivity_times_mean_free_path_along_worst_axis_1e-16_ohm_m2": 17.8}, "structure": {"cell": {"a": 7.504, "c": 4.861}, "sites": [["Y", "8c", 0.1013, 0.3013, 0], ["Ta", "2a", 0, 0, 0.4609], ["N", "2a", 0, 0, 0.0496], ["N", "8c", 0.0927, 0.2769, 0.4968]], "relaxed_in": "r²SCAN", "starting_structure": "a calculated one from the Alexandria database"}, "ground_state": {"method": "r²SCAN", "program": "dft", "energy_above_hull_meV_per_atom": 63, "magnetic_order": "none"}, "notes_on_the_results": {"notes": ["The plasma frequency is 4.45 eV in the ab plane and 5.03 along c, with a root mean square of 4.65.", "The resistivity times λ is 17.8 × 10⁻¹⁶ Ω m² in the ab plane and 14.3 along c, with a harmonic mean of 16.5."]}, "run_times": {"this_property": ["r²SCAN single point with band energies (10 atoms, 320 k-points, bands at 94 k-points): 12 s on 4 vCPUs (AMD EPYC).", "r²SCAN single point with band energies, 2 runs (10 atoms, 320 k-points): 10 s (bands at 282 k-points) and 15 s (bands at 320 k-points) on 16 vCPUs (AMD EPYC).", "BoltzTraP2, band interpolation and Boltzmann transport, 2 runs (10 atoms, 5 bands): 5 s (282 irreducible k-points) and 6 s (94 irreducible k-points) on 4 vCPUs (AMD EPYC).", "Together these used 8.2 vCPU-minutes."]}}